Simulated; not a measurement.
{"formula": "Ca8Zn2Ga", "space_group": "Cm", "property": "electric field gradients and quadrupole couplings", "method": {"name": "r²SCAN", "program": "dft", "known_error": "These runs use the DFT code's usual PAW data, as the ground state did."}, "notes": ["The gradients are for atoms at rest. Vzz is the tensor's principal value of largest size. A coupling is the size of eQVzz/h, for the isotope's tabulated quadrupole moment Q (Stone, IAEA, INDC(NDS)-0833, 2021). A site's number counts its element's sites in the structure's order.", "The gradients are those of the magnetic state, whose order, uneven filling of the orbitals or slight distortion can give a site a gradient or an asymmetry that the structure's symmetry forbids. Where it makes a site's atoms differ, the largest is given. An NQR line leaves out the hyperfine field of that order, which would split it."], "caution": "Some of these results are doubtful; see the notes after them.", "structure": {"cell": {"a": 9.206, "b": 13.856, "c": 6.141, "beta": 108.5}, "sites": [["Ca", "2a", 0, 0, 0], ["Ca", "2a", 0.2788, 0, 0.6202], ["Ca", "4b", 0.1315, 0.2824, 0.8018], ["Ca", "4b", 0.3416, 0.371, 0.3902], ["Ca", "4b", 0.4343, 0.1301, 0.1943], ["Zn", "4b", 0.1448, 0.1871, 0.3173], ["Ga", "2a", 0.635, 0, 0.962]], "relaxed_in": "r²SCAN", "starting_structure": "a calculated one from the Alexandria database"}, "values": {"sites": {"Ca1": {"Vzz_1e21_V_per_m2": 1.72, "asymmetry": 0.77, "isotope": "43Ca", "quadrupole_coupling_size_MHz": 1.69, "highest_NQR_line_MHz": 0.34}, "Ca2": {"Vzz_1e21_V_per_m2": 2.51, "asymmetry": 0.85, "isotope": "43Ca", "quadrupole_coupling_size_MHz": 2.48, "highest_NQR_line_MHz": 0.49}, "Ca3": {"Vzz_1e21_V_per_m2": -2.32, "asymmetry": 0.93, "isotope": "43Ca", "quadrupole_coupling_size_MHz": 2.29, "highest_NQR_line_MHz": 0.445}, "Ca4": {"Vzz_1e21_V_per_m2": 1.98, "asymmetry": 0.47, "isotope": "43Ca", "quadrupole_coupling_size_MHz": 1.95, "highest_NQR_line_MHz": 0.409}, "Ca5": {"Vzz_1e21_V_per_m2": 3.5, "asymmetry": 0.53, "isotope": "43Ca", "quadrupole_coupling_size_MHz": 3.45, "highest_NQR_line_MHz": 0.719}, "Zn": {"Vzz_1e21_V_per_m2": -1.28, "asymmetry": 0.76, "isotope": "67Zn", "quadrupole_coupling_size_MHz": 3.78, "highest_NQR_line_MHz": 1.04}, "Ga": {"Vzz_1e21_V_per_m2": 6.95, "asymmetry": 0.12, "Vzz_axis": "at 72° to its shortest bond (to Ca)", "isotope": "69Ga", "quadrupole_coupling_size_MHz": 28.7, "highest_NQR_line_MHz": 14.4}}}, "ground_state": {"method": "r²SCAN", "program": "dft", "energy_above_hull_meV_per_atom": 86, "magnetic_order": "ferromagnetic", "kind_of_order_is_decided_in_this_method": false}, "notes_on_the_results": {"notes": ["At Ca1, Ca2, Ca3, Ca4, Ca5 and Zn, a coarser mesh of k-points may change the gradient by up to a quarter, or by 0.04 × 10²¹ V/m² where it is small.", "Where the asymmetry is near 1, Vzz's sign and axis say little.", "The remaining notes are on the crystal's structure and ground state.", "The magnetic order is undecided, since a rougher run with opposed spins, which are slight within the atomic spheres, ended near or below parallel spins and wasn't followed up. DFT often gives a metal weak moments that the real one lacks, so this one's may not be real."]}, "run_times": {"this_property": ["r²SCAN single point with electric field gradients (11 atoms, 588 k-points, spin-polarised): 6.5 min on 16 vCPUs (Intel Xeon).", "r²SCAN single point with electric field gradients on a coarser k-mesh as a check (11 atoms, 288 k-points, spin-polarised): 3.9 min on 16 vCPUs (Intel Xeon).", "Together these used 2.8 vCPU-hours."]}}